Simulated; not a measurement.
{"material": "amorphous C₇₆H₁₄B₁₀ at 1.926 g/cm³", "family": "covalent amorphous films", "design": {"base": "C", "second": "H", "second_percent": 14, "third": "B", "third_percent": 10, "fourth": null, "fourth_percent": 0, "packing": 63}, "nominal_atomic_percent": {"B": 10.0, "C": 76.0, "H": 14.0}, "method": "Learned potentials (NEPs) cooled 6 melts of about 109 atoms (starting temperature 4000 K) at 35 to 140 K/ps, at the design's density. Of several coolings of each, the amorphous one of lowest energy was annealed by the learned potential PET-MAD. The amorphous ones were 4 from NEP89. r²SCAN+rVV10 then relaxed each glass's atoms at 0 K. Springs hindered gas molecules from forming while it was hot, and where there is Si they also hinder any O from bonding to C or H. The density is an input. So fast a quench leaves far more dangling bonds than a real film has, and the composition may really crystallise or unmix. VASP then calculated the cells in r²SCAN+rVV10 at one k-point, without spin. A cell counts as relaxed if no force is over 0.15 eV/Å. A learned potential proposes how the ions follow a strain or a field, and directions in which it slides are pinned. That can leave one cell's modulus a fifth too high. The moduli are Voigt's averages, an upper bound. Neighbours are counted within 0.4 Å of the sum of their covalent radii but not across four-membered rings, and their means are over the atoms other than hydrogen. The mean bond length averages each kind of bond's median, and leaves out bonds to hydrogen. The formation energy is from the elements' crystals and molecules, whose runs had their own cutoff and k-meshes, with no correction. The electrons' responses are plain r²SCAN's. The spectrum is of independent electrons on a finer mesh, with the empty bands raised by HSE06's shift. The index is at 633 nm, from ε∞ in a finite field, with that spectrum's dispersion. A defect's absorption can pull a cell's index below √ε∞.", "check_against_measurements": {"summary": "Against measurements on deposited films, at their measured densities, this method's mean error, and its root-mean-square error in a change, were: Young's modulus 15% high and 31% (9 cases, and 4 with no value); index 31% high and 76% (10 cases, and 7 with no value); dielectric constant κ 4% low and 23% (13 cases, and 1 with no value). Over amorphous materials of all sorts, they were 1% high and 2% for 50 bond lengths, and 1% high and 13% for 53 coordination numbers. The index did no better than predicting no change. No formation energy or thermal conductivity was compared.", "properties": {"Young's modulus": {"bar": "missed, with an error in a change of 31%, against a bar of 22% and 143% for predicting no change", "least_change_taken_as_resolved": "37%"}, "dielectric constant κ": {"bar": "missed, with an error in a change of 23%, against a bar of 15% and 40% for predicting no change", "least_change_taken_as_resolved": "27%"}, "mean bond length": {"bar": "missed, with an error in a change of 2.7% among films, against a bar of 2% and 22% for predicting no change", "least_change_taken_as_resolved": "4%"}, "mean coordination number": {"bar": "missed, with an error in a change of 13% (15% among films), against a bar of 10% and 69% for predicting no change", "least_change_taken_as_resolved": "17%"}}, "failed": {"refractive index": "an error in a change of 76%, against a bar of 3.5% and 18% for predicting no change"}}, "density_g_per_cm3": {"mean": 1.926, "standard_error": 0.0, "cells": 4}, "youngs_modulus_gpa": {"mean": 181.398, "standard_error": 10.039, "cells": 4}, "mean_coordination": {"mean": 3.147, "standard_error": 0.022, "cells": 4}, "mean_bond_length_angstrom": {"mean": 1.465, "standard_error": 0.004, "cells": 4}, "formation_energy_ev_per_atom": {"mean": 0.359, "standard_error": 0.009, "cells": 4}, "pressure_gpa": {"mean": 0.537, "standard_error": 1.159, "cells": 4}, "reuss_lower_bound_on_youngs_modulus_gpa": 102.812, "neighbours": {"B": {"B": {"number": 0.047, "median_distance_angstrom": 1.815}, "C": {"number": 3.093, "median_distance_angstrom": 1.559}}, "C": {"B": {"number": 0.402, "median_distance_angstrom": 1.559}, "C": {"number": 2.562, "median_distance_angstrom": 1.435}, "H": {"number": 0.184, "median_distance_angstrom": 1.095}}, "H": {"C": {"number": 1.0, "median_distance_angstrom": 1.095}}}, "notes_on_the_results": {"remarks": ["2 of the 6 melts ended with crystallites or stacked layers, and are left out.", "Cell 1 gave no response to a field. The electrons didn't reach self-consistency.", "Cell 2 gave no response to a field. The electrons didn't reach self-consistency.", "Cell 3 gave no response to a field. Its ε∞ was very uneven or far too large, as a level in the gap can make it, and is left out.", "Cell 4 gave no response to a field. Its gap in r²SCAN is under 0.25 eV, which is too narrow for a finite field.", "HSE06's highest filled and lowest empty levels at Γ, which may be a defect's, lie 0.45, 0.43, 0.43, 0.20 eV apart in the cells. It puts the six levels on each side of the gap 0.47 eV further apart, on average, than r²SCAN does."]}, "run_times": ["melt and quenches on learned NEPs in LAMMPS, and an anneal on PET-MAD-S 1.6, 6 runs (108 to 109 atoms): 5,955 to 7,376 s each on 4 vCPUs (AMD EPYC).", "r²SCAN+rVV10 relaxation in VASP, 4 runs (108 to 109 atoms): 266 to 1,025 s each on 16 vCPUs (AMD EPYC, Intel Xeon).", "r²SCAN response to a field in VASP, with no result, 3 runs: 45 to 2,729 s each on 16 vCPUs (AMD EPYC, Intel Xeon).", "r²SCAN+rVV10 elastic constants in VASP, 4 runs (108 to 109 atoms): 661 to 1,238 s each on 16 vCPUs (AMD EPYC, Intel Xeon).", "HSE06 levels in VASP, 4 runs (108 to 109 atoms): 61 to 91 s each on 16 vCPUs (AMD EPYC).", "r²SCAN optical spectrum in VASP, 4 runs (108 to 109 atoms): 264 to 448 s each on 16 vCPUs (AMD EPYC).", "r²SCAN response to a field in VASP (108 atoms): 2,246 s on 16 vCPUs (AMD EPYC).", "a step, with no result, 2 runs: 318 to 6,767 s each on 16 vCPUs (AMD EPYC, Intel Xeon)."]}